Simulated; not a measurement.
{"formula": "LiYSc4S8", "space_group": "R3m", "property": "effective masses", "method": {"name": "r²SCAN without spin–orbit coupling or phonons, as the bare bands' conductivity masses, averaged over each edge's carriers at 300 K", "program": "The DFT code and BoltzTraP2 26.3.1", "known_error": "In our tests against HSE06 with spin–orbit coupling, r²SCAN's mean masses were 8% off for the electrons of 12 semiconductors and 13% off for the holes of nine, which were mostly too light."}, "notes": ["A carrier's mass is the harmonic mean over directions.", "The distance to the next band is the least at one k-point, among the states within 0.1 eV of the edge.", "Spin–orbit coupling splits a degenerate valence top, and can make the holes' density-of-states mass lighter.", "The remaining notes are on the crystal's structure and ground state.", "The gap in r²SCAN is typically 20 to 30% too narrow, by our tests."], "values": {"electron_mass_mₑ": 0.71, "electron_masses_by_direction_mₑ": {"in the ab plane": 0.71, "along c": 0.72}, "electron_density_of_states_mass_mₑ": 1.2, "effective_density_of_conduction_states_at_300_K_per_cm3": 3.1e+19, "conduction_bottom_at": "Γ", "distance_to_the_next_conduction_band_eV": 0.0, "hole_mass_mₑ": 1.6, "hole_masses_by_direction_mₑ": {"in the ab plane": 1.3, "along c": 2.7}, "hole_density_of_states_mass_mₑ": 2.7, "effective_density_of_valence_states_at_300_K_per_cm3": 1.1e+20, "valence_top_at": "Γ", "distance_to_the_next_valence_band_eV": 0.0}, "structure": {"cell": {"a": 7.579, "c": 18.996}, "sites": [["Li", "3a", 0, 0, 0], ["Y", "3a", 0, 0, 0.3713], ["Sc", "3a", 0, 0, 0.7476], ["Sc", "9b", 0.1591, 0.8409, 0.2099], ["S", "3a", 0, 0, 0.1332], ["S", "3a", 0, 0, 0.6162], ["S", "9b", 0.1607, 0.8393, 0.4641], ["S", "9b", 0.173, 0.827, 0.951]], "relaxed_in": "r²SCAN", "starting_structure": "a calculated one from the Alexandria database"}, "ground_state": {"method": "r²SCAN", "program": "dft", "energy_above_hull_meV_per_atom": 65, "magnetic_order": "none"}, "notes_on_the_results": {"notes": ["Two bands meet at the conduction bottom, to within 5 meV.", "Two bands meet at the valence top, to within 5 meV."]}, "run_times": {"this_property": ["r²SCAN single point with band energies, 2 runs (14 atoms, 3×3×3 k-mesh): 32 s (bands at 47 k-points) and 35 s (bands at 32 k-points) on 4 vCPUs (Intel Xeon).", "r²SCAN single point with band energies, 4 runs (14 atoms, 3×3×3 k-mesh): from 8 s (bands at 209 k-points) to 41 s (bands at 320 k-points) on 16 vCPUs, summing to 1.8 min.", "BoltzTraP2, band interpolation and Boltzmann transport (14 atoms, 5 bands, 440 irreducible k-points): 10 s on 4 vCPUs (AMD EPYC).", "Together these used 34 vCPU-minutes."]}}